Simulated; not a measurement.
{"formula": "Tl6I3ClF2", "space_group": "C2/m", "property": "relaxed structure and formation energy", "method": {"name": "r²SCAN+rVV10", "program": "our DFT code"}, "notes": ["The values with spin–orbit coupling rest on a further run, with no atom moved. All the others leave it out. In our tests on six compounds, our DFT code and VASP differed by 0.01 eV per atom on average in the coupling's effect on the formation energy.", "The hull is built from a list of measured and predicted phases of these elements, in the same method. Most of those were relaxed by a learned potential and then loosely by DFT, which in a few left the potential's cell as it was.", "Without spin–orbit coupling, which lowers free atoms of Tl, Pb, Bi and Po, the cohesive energy is too high.", "A label such as Tl1 counts that element's sites, in the structure's order.", "Our list of phases has no other structure of this formula, so none was compared.", "Without spin–orbit coupling, the gap in r²SCAN+rVV10 of a halide of Tl or Pb is typically about 10% too narrow.", "With spin–orbit coupling a gap in r²SCAN+rVV10 is usually too narrow, so it needn't be nearer the real one than the gap without."], "caution": "Some of these results are doubtful; see the notes after them.", "values": {"formation_energy_eV_per_atom": -1.128, "energy_above_hull_meV_per_atom": 66, "cohesive_energy_eV_per_atom": 2.93, "band_gap_eV": 1.75, "gap_is_direct": false, "least_direct_gap_eV": 2.2, "density_g_per_cm3": 7.36, "volume_Å3_per_atom": 31.58, "magnetic_order": "none", "formation_energy_with_spin_orbit_eV_per_atom": -1.044, "band_gap_with_spin_orbit_eV": 1.48, "least_direct_gap_with_spin_orbit_eV": 1.89, "dimensions_of_bonding": 3, "is_polar": false, "nearest_neighbours_Å": {"Tl–F": 2.77, "Tl–Cl": 3.1, "Tl–I": 3.31}, "neighbours": {"Tl1": "2 F at 2.90 Å, 1 Cl at 3.10 Å, 3 I (1 at 3.31 and 2 at 3.44 Å) and 1 Tl at 3.38 Å", "Tl2": "2 F at 2.77 and 2.84 Å (103° apart), 1 Cl at 3.14 Å, 3 I (1 at 3.36, 1 at 3.51 and 1 at 3.53 Å) and 1 Tl at 3.48 Å [TlF₂ClI₃ octahedron, uneven bonds, angles 78 to 103°]", "I1": "6 Tl (2 at 3.31 and 4 at 3.51 Å)", "I2": "6 Tl (2 at 3.36, 2 at 3.44 and 2 at 3.53 Å)", "Cl": "6 Tl (2 at 3.10 and 4 at 3.14 Å)", "F": "6 Tl (2 at 2.77, 2 at 2.84 and 2 at 2.90 Å)"}, "lowest_mixture_of_other_formulas": [{"formula": "TlI", "space_group": "Cmcm", "share_of_atoms": 0.5, "formation_energy_eV_per_atom": -0.724, "structure_is_from": "the Materials Project"}, {"formula": "TlF", "space_group": "Pbcm", "share_of_atoms": 0.333, "formation_energy_eV_per_atom": -1.889, "structure_is_from": "the Materials Project"}, {"formula": "TlCl", "space_group": "Pm-3m", "share_of_atoms": 0.167, "formation_energy_eV_per_atom": -1.214, "structure_is_from": "the Materials Project"}], "energy_above_that_mixture_meV_per_atom": 66}, "structure": {"cell": {"a": 7.791, "b": 13.552, "c": 7.643, "beta": 110.1}, "sites": [["Tl", "4i", 0.1997, 0, 0.681], ["Tl", "8j", 0.2552, 0.1813, 0.3095], ["I", "2a", 0, 0, 0], ["I", "4g", 0, 0.3461, 0], ["Cl", "2d", 0, 0.5, 0.5], ["F", "4h", 0, 0.174, 0.5]], "relaxed_in": "r²SCAN+rVV10", "before_relaxation": {"source": "a calculated one from the Alexandria database", "space_group": "C2/m", "cell": {"a": 7.7, "b": 14.786, "c": 8.162, "beta": 109.53}, "sites": [["Tl", "4i", 0.2474, 0, 0.7329], ["Tl", "8j", 0.2357, 0.1744, 0.309], ["I", "2a", 0, 0, 0], ["I", "4g", 0, 0.3417, 0], ["Cl", "2d", 0, 0.5, 0.5], ["F", "4h", 0, 0.2195, 0.5]]}}, "notes_on_the_results": {"notes": ["DFT reaches this structure both by itself and after a learned potential has taken the relaxation's first steps. No distortion of lower symmetry was looked for, except any that an order of spins or orbitals brings, so the crystal may be unstable against one.", "The crystal's relaxation moved far from the starting structure.", "Through its 3 I, 1 Cl and 2 F, each Tl shares edges with 12 Tl, and corners with 6 Tl (Tl–F/Cl/I–Tl 168 to 180°).", "The formation energy is relative to hcp Tl, solid I₂, Cl₂ molecules and F₂ molecules.", "No moments survive from a start with parallel spins.", "The band gap is indirect, from Γ to the zone-boundary point k = (0.5, 0.5, −0.5). The least direct gap lies at the zone-boundary point k = (0, 1, 0). Here k is in the reciprocal axes of the conventional cell."], "on_the_method": {"known_error": "On compounds with a large volume per atom in our tests, it missed measured formation enthalpies by 0.06 eV per atom and volumes by 1.7% on average. Its competing phases and elements may have used any of our builds. Put on one zero, their energies agreed within 0.13 meV per atom in nine of ten, but about one magnetic run in fifty ended in another state."}}, "run_times": {"relaxation_and_ground_state": ["The learned potential PET-MAD, first guess at the structure, which DFT may not use (12 atoms): 17 s on 4 vCPUs (AMD EPYC).", "Our DFT code, r²SCAN+rVV10 single point, 3 runs (12 atoms, 3×3×3 k-mesh): from 8 s to 16 s (spin-polarised) on 4 vCPUs (Intel Xeon), summing to 39 s.", "Our DFT code, r²SCAN+rVV10 relaxation, 4 runs (12 atoms): from 10 s (3×3×3 k-mesh, 3 steps) to 17 s (5×5×5 k-mesh, 2 steps) on 16 vCPUs (Intel Xeon), summing to 56 s.", "Our DFT code, r²SCAN+rVV10 single point with band energies, 2 runs (12 atoms, 3×3×3 k-mesh): 8 s (bands at 44 k-points) and 33 s (bands at 81 k-points) on 16 vCPUs (Intel Xeon).", "Our DFT code, r²SCAN+rVV10+SOC single point with band energies, 2 runs (12 atoms, 3×3×3 k-mesh): 16 s (bands at 10 k-points) and 16 s (with a search for the band edges over many further k-points) on 16 vCPUs (Intel Xeon).", "Together these used 38 vCPU-minutes."]}}